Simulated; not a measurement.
{"formula": "CsSrCdBr5", "space_group": "C2/c", "property": "orbital make-up of the electronic states", "method": {"name": "r²SCAN+rVV10, with Löwdin's projections of the states", "program": "our DFT code", "known_error": "In our tests on 61 crystals, our DFT code and VASP agreed within 0.05 eV on a centre and 1 point on a share nine times in ten, but another choice of orbitals often changes a share by 10 to 60% of itself, and typically moves a centre by 0.1 eV, or by 0.3 for an early metal's d and 0.7 for a metal's p."}, "notes": ["Our DFT code projects the states on free atoms' orbitals, made orthogonal by Löwdin's method, and our own script averages over energy, so counts and shares are approximate.", "A shell's centre is the mean energy of the middle 80% of its filled states, over all its element's atoms, and its marks are the means around their 10% and 90% points. Its count includes its share of the bonds, so a formally empty shell has one too.", "In our tests against measurement (in arXiv:1505.05245 and arXiv:2007.11150), r²SCAN put the d states of Zn and Cd 1.6 to 3.2 eV too high.", "Energies are from the valence-band top, and states are counted down to −17 eV. A shell may have gaps between its marks, so its centre is a mean and needn't be a level. Weight in a distant band can pull a mark far out, and the centre too.", "The shares of the highest filled and the lowest empty state are means over any states that are degenerate with them. Those within 0.3 eV can differ, since a flatter band nearby can outweigh that state.", "The empty d shell of Sr is projected on for the shares, and not for the counts.", "The empty d shell of Cs isn't projected on, so the other atoms' shares take in part of that weight.", "The d shell of Sr is wide enough to take in part of the neighbours' states, so its weight in the filled states can be too high.", "These states are calculated without spin–orbit coupling, which would split Br 4p and Cs 5p.", "The remaining notes are on the crystal's structure and ground state.", "The gap of a halide in r²SCAN+rVV10 is typically 25 to 35% too narrow, by our tests."], "caution": "Some of these results are doubtful; see the notes after them.", "values": {"filled_shells": {"Cs 5p": {"electrons_per_atom": 6.0, "centre_eV": -6.19, "lower_mark_eV": -6.2, "upper_mark_eV": -6.1}, "Cd 4d": {"electrons_per_atom": 10.0, "centre_eV": -6.87, "lower_mark_eV": -6.9, "upper_mark_eV": -6.7}, "Br 4p": {"electrons_per_atom": 5.7, "centre_eV": -0.87, "lower_mark_eV": -2.1, "upper_mark_eV": -0.2}}, "shares_within_0.3_eV_of_the_valence_band_top_percent": {"Br 4p": 97, "Sr 4d": 1, "Cd 4d": 1, "the rest": 2}, "shares_within_0.3_eV_of_the_conduction_band_bottom_percent": {"Br 4p": 15, "Sr 4d": 5, "the rest": 80}, "shares_of_the_highest_filled_state_percent": {"Br 4p": 98, "Cd 4d": 1, "the rest": 1}, "shares_of_the_lowest_empty_state_percent": {"Br 4p": 12, "Sr 4d": 5, "the rest": 83}}, "structure": {"cell": {"a": 9.733, "b": 13.297, "c": 10.553, "beta": 112.19}, "sites": [["Cs", "4e", 0, 0.3538, 0.25], ["Sr", "4a", 0, 0, 0], ["Cd", "4e", 0, 0.6842, 0.25], ["Br", "4e", 0, 0.0924, 0.25], ["Br", "8f", 0.1193, 0.2101, 0.6109], ["Br", "8f", 0.1809, 0.4269, 0.9503]], "relaxed_in": "r²SCAN+rVV10", "starting_structure": "a calculated one from the Alexandria database"}, "ground_state": {"method": "r²SCAN+rVV10", "program": "our DFT code", "energy_above_hull_meV_per_atom": 79, "magnetic_order": "none"}, "notes_on_the_results": {"notes": ["The highest energy at which Cs 5p holds most of the states is −6.14 eV, and the next band begins 3.00 eV above that.", "The rest of the states lies in shells that aren't named, such as most elements' outer s, or in no orbital, as between the atoms. At the conduction-band bottom it is so large that the named shells are a poor description. Most metals' empty p shells aren't projected on, so their neighbours' counts and shares take in part of that weight."]}, "run_times": {"this_property": ["Our DFT code, r²SCAN+rVV10 single point with density of states, 2 runs (16 atoms, 48 k-points, 384-point k-mesh for the density of states): 28 to 31 s each on 16 vCPUs (AMD EPYC).", "Of these, the runs added for the analysis of the shells (methods run: r²SCAN+rVV10) used 7.5 vCPU-minutes.", "Of these, the runs added for the analysis of the band edges (methods run: r²SCAN+rVV10) used 8.3 vCPU-minutes.", "A calculation may also rest on runs that weren't added for it."]}}